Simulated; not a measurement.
{"formula": "CsOH·3H2O", "space_group": "P2_1/c", "property": "point defect", "of": {"defect": "O vacancy", "site": ["O", "4e", 0.3042, 0.5345, 0.111]}, "method": {"name": "HSE06 supercell at one k-point, with the atoms held where r²SCAN+rVV10 left them after a search in PBEsol, and corrected for its size", "program": "VASP 6.6.1, with our DFT code for the band gap and the permittivities, and pydefect 0.10.1 for the correction", "known_error": "Seven anion vacancies' levels were 0.5 eV from measured ones on average."}, "notes": ["The remaining notes are on the crystal's structure and ground state.", "The gap in r²SCAN+rVV10 is typically 20 to 30% too narrow, by our tests."], "caution": "Some of these results are doubtful; see the notes after them.", "structure": {"cell": {"a": 8.597, "b": 5.923, "c": 12.125, "beta": 127.78}, "sites": [["Cs", "4e", 0.1822, 0.1578, 0.2428], ["O", "4e", 0.002, 0.7067, 0.0973], ["O", "4e", 0.2696, 0.6281, 0.4361], ["O", "4e", 0.3042, 0.5345, 0.111], ["O", "4e", 0.4957, 0.1831, 0.1369], ["H", "4e", 0.1129, 0.1207, 0.4807], ["H", "4e", 0.1152, 0.6448, 0.1048], ["H", "4e", 0.3013, 0.6491, 0.0518], ["H", "4e", 0.3419, 0.5129, 0.5102], ["H", "4e", 0.3532, 0.6577, 0.4073], ["H", "4e", 0.4294, 0.6295, 0.263], ["H", "4e", 0.4235, 0.1724, 0.6268]], "relaxed_in": "r²SCAN+rVV10", "starting_structure": "a measured one from the Crystallography Open Database"}, "values": {"host_band_gap_eV": 6.51, "stable_charges": [2, 0], "further_charges_may_be_stable": true, "transition_levels": [{"charges": "+2/0", "above_valence_band_eV": 4.07, "below_conduction_band_eV": 2.44}]}, "ground_state": {"method": "r²SCAN+rVV10", "program": "our DFT code", "energy_above_hull_meV_per_atom": 0, "magnetic_order": "none"}, "notes_on_the_results": {"notes": ["Charges from +2 to 0 were calculated, in a supercell of 96 atoms whose images lie 10.4 Å apart. There, at one mean-value k-point, away from Γ, VASP relaxed seven defect structures with PBEsol, and then, with r²SCAN+rVV10, the best at each charge that the defect held. A relaxation stops, often at its first step in the second functional, once it is predicted to gain under 4 meV more in the first or 8 meV in the second, and that gain is counted. One that runs out of steps may have up to 50 meV left. The size correction (after Kumagai and Oba) uses a static permittivity of 6.7 to 7.7 by axis. Of two sites it is on the one that is lowest at a charge of +2, by 0.88 eV in PBEsol. Its other charges were started only there, and on another site its levels may differ. Of the four sites that O has, only three were calculated.", "VASP then ran HSE06 on three of the defect's structures and on the perfect cell, with the atoms held. Those are the states that were stable in r²SCAN or might become so, and the hybrid hasn't tested any other charge. The valence-band top is the perfect cell's highest level, moved by r²SCAN's step from its k-point to the true top, and the gap of 6.5 eV is HSE06's by our DFT code.", "As the Fermi level rises through the gap, the defect's charge goes from +2 to 0. (+2/0) lies 4.07 eV above the valence-band top and 2.44 eV below the conduction-band bottom. It takes more than one electron at once (negative U), and there the charge +1 lies 1.12 eV higher. No negative state was found to be stable in the gap.", "Counting from the valence-band top, the study from r²SCAN+rVV10's energies, in the same gap, has (+2/0) at 3.91 eV.", "At a charge of +2, one O atom nearby moves 1.2 Å, to lie between two empty sites, and then has 1 H at 0.97 Å, while one other O atom moves 0.6 Å towards the site. At a charge of 0, one H atom nearby moves 1.2 Å, into the empty site, and then has 4 H at 1.46 to 1.57 Å.", "It didn't settle on every site, so a lower one may have been missed. No run was made at a negative charge, since the search stops where PBEsol shows no level of the defect's own for more electrons, so such a state isn't ruled out.", "At a charge of 0 it has in effect become H on O's site beside a vacancy of H. No barrier to that change was calculated, so a plain vacancy may persist, with other levels. Only the nearest neighbours are listed, so longer bonds may be left out.", "HSE06 often makes so wide a gap too narrow, by a few tenths of an eV or, in the widest, by over 2 eV, so levels may lie further from one edge or both than is given, and one just inside the true gap may be missed.", "The remaining notes are on the crystal's structure and ground state.", "Its volume ends 6% smaller than in the measured structure from which it began. The calculation leaves out thermal and zero-point expansion."]}, "run_times": {"this_property": ["Our DFT code, r²SCAN single point, 2 runs (48 atoms): 7 s (24 k-points) and 13 s (80 k-points) on 16 vCPUs (AMD EPYC).", "Our DFT code, r²SCAN single point with band energies, 2 runs (48 atoms, 24 k-points): 8 s (bands at 21 k-points) and 16 s (bands at 72 k-points) on 16 vCPUs (AMD EPYC).", "Our DFT code, HSE06 single point with band energies (48 atoms, 12 k-points, bands at 2 k-points): 1.9 min on 16 vCPUs (AMD EPYC).", "Our DFT code, r²SCAN single point with band energies (48 atoms, 48 k-points, bands at 4 k-points): 9 s on 16 vCPUs (AMD EPYC).", "Our DFT code, r²SCAN DFPT Γ-point phonons, permittivity and Born charges with their ground state (48 atoms, 24 k-points, further k-points of its own for the field's response): 74 s on 16 vCPUs (AMD EPYC).", "pydefect, finite-size charge corrections, 9 runs: 2 to 3 s each on 4 vCPUs, summing to 22 s.", "Its runs, timed or not, include those on the perfect crystal, and the semilocal search for the defect's structures."]}}